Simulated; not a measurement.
{"formula": "Rb3LaPu2Te6", "space_group": "C2/m", "property": "magnetic ground state among collinear orders", "method": {"name": "r²SCAN+rVV10", "program": "dft", "known_error": "On compounds of Ce, Yb and the actinides in our tests, it told rightly whether a magnet has a net moment or is an antiferromagnet in 29 of 41, and gave moments to 30 of 43 that have no magnetic order. Its competing phases and elements may have used any of our builds. Put on one zero, their energies agreed within 0.13 meV per atom in nine of ten, but about one magnetic run in fifty ended in another state."}, "notes": ["The moments are spins alone, and a site's is that within a sphere whose radius is about 0.4 of its atom's shortest bond.", "A label such as Te1 counts that element's sites, in the structure's order.", "A partly filled 5f shell has several states in r²SCAN, and a calculation can end in one that is up to 0.1 eV per atom above the lowest, with another gap and another ranking of the magnetic orders.", "The moments on plutonium are the spins alone, without the orbital moment, which opposes the spin and is usually as large or larger. The real moments on plutonium, and their order, may be quite different, or they may vanish. With five 5f electrons plutonium's real moment is about 1 μB at most, and with six it is zero, so a larger spin here doesn't mean a larger real moment.", "Spin–orbit coupling, which is left out, splits the 5f bands of plutonium, and may change the band gap markedly.", "With moments on an open 5f shell, the gap in r²SCAN+rVV10 was typically one to two thirds of HSE06's in our tests, both without spin–orbit coupling, which may narrow them."], "caution": "Some of these results are doubtful; see the notes after them.", "values": {"magnetic_order": "antiferromagnetic", "kind_of_order_is_decided_in_this_method": true, "net_moment_μB_per_formula_unit": 0.0, "site_moments_μB": {"Pu": [4.98, -4.98], "Te1": [0.05, -0.05]}, "list_of_orders": [{"order": "the ground state's order (spins opposed in all of the Pu–Pu pairs at 4.63 Å, none at 4.69 Å and half at 8.79 Å)", "energy_meV_per_magnetic_atom": -2.8}, {"order": "spins opposed in none of the Pu–Pu pairs at 4.63 Å, all at 4.69 Å and all at 8.79 Å", "energy_meV_per_magnetic_atom": -1.2}, {"order": "spins opposed in none of the Pu–Pu pairs at 4.63 Å, all at 4.69 Å and none at 8.79 Å", "energy_meV_per_magnetic_atom": -1.1}, {"order": "spins opposed in none of the Pu–Pu pairs at 4.63 Å, none at 4.69 Å and all at 8.79 Å", "energy_meV_per_magnetic_atom": -0.2}, {"order": "parallel spins", "energy_meV_per_magnetic_atom": 0}]}, "structure": {"cell": {"a": 8.05, "b": 13.937, "c": 8.802, "beta": 107.7}, "sites": [["Rb", "2a", 0, 0, 0], ["Rb", "4g", 0, 0.3351, 0], ["La", "2d", 0, 0.5, 0.5], ["Pu", "4h", 0, 0.1668, 0.5], ["Te", "4i", 0.2291, 0, 0.7055], ["Te", "8j", 0.2386, 0.3303, 0.7063]], "relaxed_in": "r²SCAN+rVV10", "starting_structure": "a calculated one from the Alexandria database"}, "ground_state": {"method": "r²SCAN+rVV10", "program": "dft", "energy_above_hull_meV_per_atom": 0}, "notes_on_the_results": {"notes": ["By their coarse meshes of k-points, the list's energies can be several meV off.", "Spins are opposed in 2/3 of the Pu–Pu pairs at 4.65 Å.", "This is the lowest state found from 11 collinear starts. The list's distances and energies, per Pu, are from rougher runs with fewer k-points, on the structure relaxed from parallel spins. With the two compared states relaxed and with the full k-points, this state lies 4.6 meV per Pu below parallel spins. The list leaves out further states, from +3.1 up.", "A further run with spin–orbit coupling didn't finish."]}}